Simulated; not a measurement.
{"material": "amorphous Si₅₈La₁₆Ti₁₅B₁₁ oxide", "nominal_atomic_percent": {"B": 3.84, "La": 5.58, "O": 65.1, "Si": 20.24, "Ti": 5.24}, "how_its_cells_were_made": "The learned potential PET-MAD-S 1.6 cooled 6 melts of about 100 atoms (starting temperature 4000 to 4200 K) at 110 to 120 K/ps, with its pressure corrected to DFT's, to 45% of their starting temperature, and then to 300 K in a few ps. VASP, in r²SCAN+rVV10 without spin, then relaxed each glass's atoms and volume at 0 K. Springs kept the hot anions from pairing. So fast a quench leaves more disorder than a real glass has, and the composition may really crystallise or unmix.", "cell": "Number 4 of 6. One cell's values scatter about the glass's.", "atoms_in_the_cell": {"B": 4, "La": 6, "O": 65, "Si": 20, "Ti": 5}, "structure": {"method": "A learned potential's quench, last relaxed in r²SCAN+rVV10 by our DFT code.", "cubic_cell_side_angstrom": 11.152, "positions_angstrom": {"B": [[7.47, 7.56, 7.7], [10.8, 1.08, 8.43], [7.01, 7.94, 1.85], [9.75, 7.49, 8.11]], "La": [[11.01, 4.44, 1.1], [8.44, 9.23, 10.5], [0.65, 0.25, 0.74], [4.11, 9.06, 0.89], [5.37, 3.12, 8.61], [8.28, 5.05, 9.62]], "O": [[7.57, 10.25, 8.7], [5.95, 0.06, 4.73], [6.82, 4.74, 2.95], [0.87, 1.24, 2.7], [4.47, 5.66, 2.21], [6.27, 1.03, 7.26], [9.07, 6.64, 3.88], [10.32, 6.16, 8.23], [7.43, 2.58, 1.69], [5.84, 0.87, 9.77], [3.45, 0.65, 6.93], [7.95, 0.09, 0.45], [10.37, 8.95, 3.57], [4.65, 9.43, 3.02], [0.32, 6.38, 10.67], [5.92, 5.26, 9.59], [4.63, 5.41, 7.37], [2.98, 0.01, 1.01], [6.28, 7.46, 7.08], [4.35, 3.35, 5.82], [1.64, 7.11, 8.45], [2.6, 9.41, 7.83], [10.44, 0.94, 4.77], [10.78, 6.96, 1.91], [2.6, 7.19, 1.15], [1.44, 7.78, 4.38], [9.37, 2.44, 6.65], [10.17, 1.0, 9.66], [11.03, 5.15, 4.8], [2.7, 5.35, 5.61], [1.37, 9.23, 2.1], [3.26, 2.48, 1.76], [1.63, 1.94, 5.17], [8.28, 0.13, 5.86], [7.42, 3.89, 7.68], [0.66, 1.99, 8.26], [7.96, 2.52, 10.24], [3.73, 0.63, 3.6], [1.87, 5.3, 2.85], [10.67, 9.3, 0.37], [10.23, 3.72, 10.0], [4.62, 3.1, 10.74], [4.06, 7.71, 9.37], [10.23, 2.17, 0.8], [5.19, 5.71, 4.74], [5.36, 0.75, 1.47], [10.48, 0.26, 7.4], [1.96, 8.9, 10.42], [7.12, 2.46, 5.36], [9.34, 4.09, 3.08], [5.03, 10.08, 8.06], [1.96, 2.57, 10.52], [8.72, 7.55, 7.16], [6.42, 7.29, 2.9], [2.62, 4.67, 0.54], [1.22, 4.62, 8.9], [3.97, 9.75, 5.54], [7.33, 7.34, 9.1], [8.39, 8.22, 1.91], [8.51, 4.71, 5.52], [1.25, 10.45, 4.48], [2.92, 3.01, 8.03], [8.57, 4.9, 0.84], [10.08, 8.4, 8.98], [6.4, 8.34, 0.72]], "Si": [[3.23, 3.17, 0.3], [6.25, 11.08, 8.52], [9.65, 7.71, 2.82], [7.96, 4.02, 2.07], [5.73, 5.87, 3.22], [2.56, 8.3, 9.02], [3.77, 10.21, 7.07], [0.58, 6.09, 9.09], [9.47, 5.15, 4.34], [8.08, 3.38, 6.32], [1.6, 3.08, 8.98], [4.27, 5.0, 5.86], [4.58, 10.48, 4.2], [9.66, 0.9, 6.15], [6.87, 0.89, 5.73], [0.81, 0.86, 4.23], [9.55, 2.32, 10.49], [2.96, 5.75, 1.71], [0.86, 9.12, 3.64], [3.86, 0.97, 1.99]], "Ti": [[5.42, 6.66, 8.58], [6.8, 1.35, 0.39], [0.72, 8.04, 0.62], [2.96, 2.23, 6.31], [1.44, 5.98, 4.5]]}}, "density": {"method": "The volume that VASP's r²SCAN+rVV10 gave after the learned potential's quench.", "known_error": "It was 4% from the measured density (root mean square) in 45 oxide glasses and dense films.", "g_per_cm3": 3.25}, "thermal_conductivity": {"method": "Calculated by the harmonic theory of Allen and Feldman, in r²SCAN+rVV10 without spin, by our plane-wave PAW DFT code. That relaxed the cell's atoms again at its volume, to 0.003 eV/Å, and found its force constants by perturbation theory, at 500 eV and Γ. They were interpolated to 4×4×4 wavevectors, with the long-ranged forces of the Born charges. A mode's diffusivity sums its couplings to the others by the heat flux, and we gave that sum's delta function a Gaussian's standard deviation of 1.4 meV, which is four spacings of the lower half of the modes. The modes have Bose–Einstein statistics, and the structure is frozen at every temperature. Anharmonicity, the long free paths of sound waves, any electrons' heat and a film's interfaces are left out.", "known_error": "It usually reads low, and it failed its check on films. For about 55 bulk oxide glasses at room temperature, it gave a median 0.8 of the measured value, and 0.65 to 1.1 for eight in ten. About a quarter of those were measured as diffusivities, which we multiplied by our own heat capacities. For 19 oxide and nitride films the median was 0.8 too, but that range was 0.5 to 1.6, and it predicted the changes between one laboratory's films no better than assuming none. In–Zn and In–Ga–Zn oxides read 0.45 to 0.75, and no oxide of Hf or Zr could be checked. Other temperatures are nearly unchecked, and the cold values can be much lower still, as Si₃N₄'s was at 100 K.", "at_300_k_w_per_m_k": 0.697, "along_x_y_and_z_at_300_k_w_per_m_k": [0.808, 0.627, 0.657], "by_temperature_w_per_m_k": {"100 K": 0.369, "150 K": 0.496, "200 K": 0.584, "250 K": 0.648, "300 K": 0.697, "400 K": 0.764, "500 K": 0.807, "600 K": 0.835}}, "dielectric_response": {"method": "Perturbation theory in r²SCAN+rVV10 by our DFT code, on a shifted 2×2×2 mesh, with the ions' part from the harmonic modes at Γ. One soft mode can dominate that part in a cell.", "known_error": "These weren't themselves checked against measurements. In 356 oxide cells both constants were a median 2% above those of a method in VASP, whose static constant erred by about 25% against measured oxides. That one was 1.6 to 1.8 times too high for five of nine films with much La or Zr, and only 0.4 to 0.6 of the four highest measured constants, those of Nb₂O₅, SrTa₂O₆, LaLuO₃ and a bismuth borate.", "electronic_dielectric_constant": 2.83, "static_dielectric_constant": 7.36, "mean_born_charges_e": {"B": 2.08, "La": 3.89, "O": -1.84, "Si": 3.42, "Ti": 3.98}}, "run_times": ["r²SCAN+rVV10 relaxation, perturbation theory with a field and Allen–Feldman sums in our DFT code (100 atoms): 481 s on 16 vCPUs (AMD EPYC)."]}